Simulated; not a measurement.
{"formula": "Sc6InAl", "space_group": "P4/mmm", "property": "optical response and colour of a metal", "method": {"name": "r²SCAN", "program": "dft", "known_error": "In our tests on 21 metals, its reflectance near 633 nm missed the measured one by 4 percentage points in the median, but by 19 to 28 in copper, TiN and AuAl₂, and in an earlier test by 38 in VN."}, "notes": ["The spectrum is that of independent particles, without local fields or spin–orbit coupling. The free electrons' damping isn't calculated, but taken as 0.1 eV. The transitions between bands are smeared by 0.1 eV, and their lifetimes, which would smooth peaks and dips, are left out.", "A reflectance is a flat surface's at normal incidence, and the colour is that of its mirror reflection in daylight. They and ε are means over polarisations. The film is free-standing and has that mean ε, and the sunlight is AM1.5G. The sphere is far smaller than the wavelength, and a value for a range is a mean over photon energy. The dip is the lowest clear local minimum from 390 to 750 nm, and its place is only rough.", "These are the figures of the magnetic order that is given, and can change much with that order. The plasma energy and colour can be far off if the moments are false.", "The lowest plasmon is taken as the first energy at which ε₁ rises through zero with an ε₂ under 2, or under 5 if that zero is sharp. The strongest peak of energy loss can lie far higher. Over 8 eV ε₁ often grazes zero, so the plasmon can be many eV wide, and another zero could have counted. Its energy hasn't been tested against measurement.", "The remaining notes are on the crystal's structure and ground state.", "r²SCAN can give a metal moments that are too large, or that the real one lacks, and can choose the wrong order."], "structure": {"cell": {"a": 4.484, "c": 8.966}, "sites": [["Sc", "1a", 0, 0, 0], ["Sc", "1b", 0, 0, 0.5], ["Sc", "4i", 0, 0.5, 0.255], ["In", "1c", 0.5, 0.5, 0], ["Al", "1d", 0.5, 0.5, 0.5]], "relaxed_in": "r²SCAN", "starting_structure": "a calculated one from the Alexandria database"}, "values": {"unscreened_plasma_energy_of_free_electrons_eV": 2.72, "polarisation_of_plasmon_and_onset": "none, as they are those of the mean ε", "lowest_plasmon_eV": 13.13, "interband_onset_eV": null, "reflectance_percent": {"450 nm": 41, "550 nm": 54, "633 nm": 61, "650 nm": 60}, "permittivity_at_633_nm": {"ε1": -7.3, "ε2": 16}, "dip_in_reflectance": {"wavelength_nm": 400, "reflectance_percent": 37}, "interband_ε2": {"0.5 eV": 53, "0.75 eV": 37, "1 eV": 30, "1.25 eV": 33, "1.5 eV": 28, "2 eV": 15, "3 eV": 8.3, "5 eV": 6.0}, "plasmonic_quality_−ε1/ε2_at_633_nm": 0.45, "colour_CIELAB": {"L*": 79, "a*": 2, "b*": 15, "C*": 15}, "sunlight_absorbed_by_an_opaque_piece_percent": 43, "daylight_through_a_10_nm_film_percent": 37, "width_of_hyperbolic_range_eV": 0.0, "absorption_of_a_small_sphere_in_water_um2_per_um3": {"400 to 700 nm": 24, "700 to 1350 nm": 5.1}, "mean_interband_ε2_from_800_to_2500_nm": 35}, "ground_state": {"method": "r²SCAN", "program": "dft", "energy_above_hull_meV_per_atom": 27, "magnetic_order": "ferromagnetic"}, "notes_on_the_results": {"notes": ["The mean ε₁ first rises through zero at 0.86 eV, but with an ε₂ of 33 that is too damped to count as a plasmon. The lowest zero that is sharp, or has little loss, is the plasmon at 13.13 eV.", "Up to 8 eV, the mean ε₂ of the transitions between bands has a local peak of 10 at 6.0 eV. It is already over 1 at 0.3 eV, the lowest energy that is looked at, so no onset is given. A clear window, in which it stays under 1 just above the plasmon, is looked for only where the plasmon lies under 5 eV.", "Between 0.5 and 5 eV, a small sphere of it in water absorbs with its most prominent peak at 4.31 eV, where its cross-section for each volume is 71 μm² per μm³ and ε is −1.2 + 5.5i. The sphere's plasmon needs ε₁ near −3.5 and a small ε₂.", "From 3.70 eV to 3.83 eV, ε₁ is negative for one polarisation and positive for another, and that is the widest of several such stretches. But to count as hyperbolic it has to be larger in size than ε₂ in both, and no such range is 0.05 eV wide. Within that stretch it comes nearest at 3.74 eV, where ε is −0.10 + 8.2i across c and 0.12 + 8.2i along c."]}, "run_times": {"this_property": ["r²SCAN single point with independent-particle optics (8 atoms, 512 k-points, 127 bands, k·p interpolation between the k-points, spin-polarised): 2.5 min on 4 vCPUs (AMD EPYC)."]}}